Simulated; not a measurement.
{"formula": "LaAlO3", "space_group": "R-3c", "property": "a dopant's or impurity's charge states, levels and formation energy", "of": {"defect": "interstitial Si"}, "series": ["Guests between the atoms in LaAlO3 (R-3c)", "Si between the atoms in different crystals"], "results": {"r²SCAN": {"method": {"name": "r²SCAN supercell at one k-point, searched from several starting structures in PBEsol, corrected for its size, and set against HSE06's band edges, with the energies of the states that are stable or nearly so from a larger supercell of 200 atoms", "program": "VASP 6.6.1 for the supercells and the alignment of the band edges, and our DFT code for the host's permittivities, gap in HSE06 and competing phases, with our own scripts for the search, the relaxations and the size correction", "known_error": "As it's run here, against 10 measured levels of interstitials (all in Si or Ge), this method was 0.08 eV off on average, or 7% of the gap (18% at worst), where guessing mid-gap is 27% off. Any that it didn't find in the gap (2) count as at its edge. That passed our mark. The tests of the method as it's run here weren't blind: the calculation, and our rules for which values count, were refined after results on those cases had been seen, though nothing was fitted to them. Formation energies were checked only for 8 interstitial 3d metals in Si, and were 0.43 eV (16%) from measured ones on average, and mostly too low.", "formation_energies": "They are VASP's, all lowered by 0.18 eV, which is our DFT code's difference from it on single points at a charge of +4, each with its own elements. That is because VASP's PAW files here are lighter. At a charge of 0 the shifted energy still lies about 0.14 eV below our DFT code's."}, "values": {"host_band_gap_in_HSE06_eV": 5.32, "further_charges_may_be_stable": true, "transition_levels": [{"charges": "+4/+3", "above_valence_band_eV": 3.11, "below_conduction_band_eV": 2.21}, {"charges": "+3/+2", "above_valence_band_eV": 3.35, "below_conduction_band_eV": 1.97}, {"charges": "+2/+1", "above_valence_band_eV": 4.13, "below_conduction_band_eV": 1.19}, {"charges": "+1/0", "above_valence_band_eV": 4.49, "below_conduction_band_eV": 0.83}], "formation_energy_with_fermi_level_at_valence_band_top_eV": {"+4": -5.6, "+3": -2.49, "+2": 0.86, "+1": 4.99, "0": 9.48}, "formation_energy_with_fermi_level_in_mid_gap_eV": 5.04, "growth_for_these_energies": {"favours_the_defect": "most", "chemical_potentials_from_elements_at_0_K_eV": {"Si": 0.0}, "in_equilibrium_with": ["elemental Si"]}, "unpaired_electrons": {"+4": 0, "+3": 1, "+2": 0, "+1": 1, "0": 0}, "capture_of_a_carrier": {"charge_before": 3, "captures": "hole", "zero_phonon_line_eV": 3.11, "relaxation_energy_eV": 1.92, "mean_phonon_energy_meV": null, "huang_rhys_factor": null, "classical_barrier_to_nonradiative_capture_eV": null, "emission_peak_if_radiative_eV": 1.18, "emission_width_at_300_K_eV": null}}, "bader_charges": {"method": "Bader's partition of r²SCAN's density in our DFT code, on VASP's structures and spins, in units of e. They are usually much smaller than formal charges.", "by_the_cell's_charge": {"+4": {"guest": 3.26, "nearest_neighbours": [{"element": "O", "count": 5, "mean_charge": -1.62, "in_the_perfect_crystal": -1.58}]}, "+3": {"guest": 2.71, "nearest_neighbours": [{"element": "O", "count": 4, "mean_charge": -1.65, "in_the_perfect_crystal": -1.58}]}, "+2": {"guest": 2.2, "nearest_neighbours": [{"element": "O", "count": 4, "mean_charge": -1.66, "in_the_perfect_crystal": -1.58}]}, "+1": {"guest": 1.84, "nearest_neighbours": [{"element": "O", "count": 4, "mean_charge": -1.66, "in_the_perfect_crystal": -1.58}]}, "0": {"guest": 1.29, "nearest_neighbours": [{"element": "O", "count": 4, "mean_charge": -1.63, "in_the_perfect_crystal": -1.58}]}}}, "second_code": {"method": "Our DFT code repeated the stable states in r²SCAN as single points on VASP's structures and spins, with its own PAW files and its own energies of the elements. It then searched each for a lower electronic state, with the spin free and the atoms held. The structures, the band edges, any change in a larger supercell and any hydrogen-like estimate are taken from the first calculation, so those aren't checked.", "levels_above_valence_band": {"(+4/+3)": {"VASP_eV": 3.11, "dft_eV": 3.18, "difference_as_percent_of_the_gap": 1.4}, "(+3/+2)": {"VASP_eV": 3.35, "dft_eV": 3.37, "difference_as_percent_of_the_gap": 0.4}, "(+2/+1)": {"VASP_eV": 4.13, "dft_eV": 4.17, "difference_as_percent_of_the_gap": 0.7}, "(+1/0)": {"VASP_eV": 4.49, "dft_eV": 4.5, "difference_as_percent_of_the_gap": 0.1}}, "formation_energy_from_the_elements_in_mid_gap": {"VASP_eV": 5.22, "dft_eV": 5.04, "difference_as_percent": -3.4}, "search_by_charge": {"+4": "It found no state more than 0.05 eV lower.", "+3": "It found no state more than 0.05 eV lower.", "+2": "It found no state more than 0.05 eV lower.", "+1": "It found no state more than 0.05 eV lower.", "0": "It found no state more than 0.05 eV lower."}}, "g0w0": {"method": "Our DFT code ran G₀W₀ from r²SCAN, without spin–orbit coupling, on the host's own cell, with a k-mesh of 3×3×3, and on the defect's closed shells, with the supercell's 80 sites and one k-point. A closed shell's quasiparticle gives the level with the atoms held, and our own code corrects that for the cell's size, taking its charge as a point. VASP's energy of the relaxation that follows is added where an electron leaves, and subtracted where one arrives. A level that takes several electrons at once is the mean of its steps. These levels weren't converged in the cell's size or checked against measurements, and a d or f level can depend strongly on the functional from which G₀W₀ starts.", "host's_gap_eV": 5.89, "levels": {"(+4/+3)": {"r²SCAN's_level_as_percent_of_HSE06's_gap": 58, "G₀W₀'s_level_above_its_valence_band_eV": 3.65, "as_percent_of_its_gap": 62, "steps": [{"from_charge": 4, "to_charge": 3, "G₀W₀'s_level_with_the_atoms_held_eV": 5.43, "r²SCAN's_relaxation_energy_eV": 1.71, "change_in_a_larger_supercell_eV": -0.07}]}, "(+3/+2)": {"r²SCAN's_level_as_percent_of_HSE06's_gap": 63, "G₀W₀'s_level_above_its_valence_band_eV": 3.41, "as_percent_of_its_gap": 58, "steps": [{"from_charge": 2, "to_charge": 3, "G₀W₀'s_level_with_the_atoms_held_eV": 2.47, "r²SCAN's_relaxation_energy_eV": 1.02, "change_in_a_larger_supercell_eV": -0.08}]}, "(+2/+1)": {"r²SCAN's_level_as_percent_of_HSE06's_gap": 78, "G₀W₀'s_level_above_its_valence_band_eV": 4.55, "as_percent_of_its_gap": 77, "steps": [{"from_charge": 2, "to_charge": 1, "G₀W₀'s_level_with_the_atoms_held_eV": 5.48, "r²SCAN's_relaxation_energy_eV": 1.0, "change_in_a_larger_supercell_eV": 0.07}]}, "(+1/0)": {"r²SCAN's_level_as_percent_of_HSE06's_gap": 84, "G₀W₀'s_level_above_its_valence_band_eV": 4.66, "as_percent_of_its_gap": 79, "steps": [{"from_charge": 0, "to_charge": 1, "G₀W₀'s_level_with_the_atoms_held_eV": 3.83, "r²SCAN's_relaxation_energy_eV": 0.84, "change_in_a_larger_supercell_eV": -0.02}]}}}}, "HSE06": {"method": {"name": "HSE06 supercell at one k-point, with the atoms relaxed from where r²SCAN left them after a search in PBEsol, and corrected for its size, with r²SCAN's changes of energy in a larger supercell of 200 atoms", "program": "Our DFT code, after the semilocal runs in VASP 6.6.1, with our own scripts for the search, the relaxations and the size correction", "known_error": "As it's run here, against 9 measured levels of interstitials (all in Si or Ge), this method was 0.13 eV off on average, or 12% of the gap (28% at worst), where guessing mid-gap is 26% off. Any that it didn't find in the gap (2) count as at its edge. That missed our pass mark, since it lacked over a fifth of the levels. It gave no value for 1 more. The tests of the method as it's run here weren't blind: the calculation, and our rules for which values count, were refined after results on those cases had been seen, though nothing was fitted to them."}, "values": {"host_band_gap_eV": 5.48, "further_charges_may_be_stable": true, "transition_levels": [{"charges": "+4/+2", "above_valence_band_eV": 3.44, "below_conduction_band_eV": 2.04}, {"charges": "+2/+1", "above_valence_band_eV": 4.33, "below_conduction_band_eV": 1.15}, {"charges": "+1/0", "above_valence_band_eV": 4.4, "below_conduction_band_eV": 1.08}]}}, "DD-RSH-CAM": {"method": {"name": "DD-RSH-CAM supercell at one k-point, with the atoms relaxed from where r²SCAN left them after a search in PBEsol, and corrected for its size, with r²SCAN's changes of energy in a larger supercell of 200 atoms", "program": "Our DFT code, after the semilocal runs in VASP 6.6.1, with our own scripts for the search, the relaxations and the size correction", "known_error": "As it's run here, against 9 measured levels of interstitials (all in Si or Ge), this method was 0.23 eV off on average, or 20% of the gap (54% at worst), and mostly too high, where guessing mid-gap is 26% off. Any that it didn't find in the gap (2) count as at its edge. That missed our pass mark, since it lacked over a fifth of the levels. It gave no value for 1 more. The tests of the method as it's run here weren't blind: the calculation, and our rules for which values count, were refined after results on those cases had been seen, though nothing was fitted to them."}, "values": {"host_band_gap_eV": 6.42, "further_charges_may_be_stable": true, "transition_levels": [{"charges": "+4/+2", "above_valence_band_eV": 4.25, "below_conduction_band_eV": 2.17}, {"charges": "+2/+1", "above_valence_band_eV": 5.1, "below_conduction_band_eV": 1.32}, {"charges": "+1/0", "above_valence_band_eV": 5.17, "below_conduction_band_eV": 1.25}]}}}, "formation_energy_from_the_elements_in_mid_gap": {"about": "The guest comes from its element at 0 K, and any atom that it replaces returns to its own, so no compound limits their chemical potentials. The Fermi level is in the middle of HSE06's gap, and each method has its own lowest charge there. The elements have r²SCAN's structures and magnetic orders in each method, but for weak moments and moves worth under 0.05 eV, and any change that r²SCAN found in a larger supercell is added in each. Unless it's noted otherwise, the r²SCAN and rev-vdW-DF2 values are VASP's, shifted by our DFT code's difference from it on single points in r²SCAN. The HSE06 value comes from the same code and supercells as its levels, with no dispersion forces. The rev-vdW-DF2 value comes from single points in VASP on r²SCAN's structures and spins, at each charge within 0.5 eV of the lowest in r²SCAN. HSE06's and rev-vdW-DF2's formation energies haven't been checked against measurements.", "r²SCAN": {"program": "VASP, shifted towards our DFT code", "charge": 4, "energy_eV": 5.04}, "HSE06": {"program": "our DFT code", "charge": 4, "energy_eV": 4.73, "by_charge_with_fermi_level_at_valence_band_top_eV": {"+4": -6.23, "+2": 0.66, "+1": 4.98, "0": 9.39}}, "rev-vdW-DF2": {"program": "VASP, shifted towards our DFT code", "charge": 4, "energy_eV": 5.43}, "agreement": {"on_the_sign": "they agree", "spread_eV": 0.7}}, "explaining_quantities": {"about": "These are for the first supercell, and the charges that came out stable, except those whose energy is only an estimate. Each functional relaxes from the last one's structure, and stops once it's predicted to gain under 8 meV more (16 in r²SCAN, after its first step), so distances may be a few hundredths of an Å off its own minimum, or still the last one's. One k-point can split bonds that should be equal, by as much as 6% for a soft centre in a narrow gap, and so a splitting of that size doesn't show a real distortion. A guest's move off its site may be false too. Orbitals are Kohn–Sham ones at the supercell's one k-point, which misses the band edges, and count from that functional's own valence-band top with no correction for the cell's charge, so they aren't transition levels. The nearest atoms needn't all be bonded.", "host_band_edges_on_r²SCAN's_structure_with_the_mean_potentials_aligned": {"r²SCAN": {"valence_band_top_eV": 0.0, "conduction_band_bottom_eV": 4.39}, "HSE06": {"valence_band_top_eV": -0.78, "conduction_band_bottom_eV": 4.54}}, "host_static_permittivity_in_r²SCAN_principal_values": [26.1, 26.1, 29.2], "r²SCAN": {"moments_and_shares": "within VASP's atomic spheres", "by_charge": {"+4": {"nearest_atoms_Å": {"O": [1.59, 1.76, 1.76, 1.76, 1.76]}, "largest_move_of_a_host_atom_Å": 0.73, "the_cell's_moment_μB": 0, "highest_filled_orbital": {"eV": -0.21, "percent_on_the_guest": 0}, "lowest_empty_orbital": {"eV": 3.86, "percent_on_the_guest": 13}}, "+3": {"nearest_atoms_Å": {"O": [1.71, 1.71, 1.72, 1.73]}, "largest_move_of_a_host_atom_Å": 0.79, "the_cell's_moment_μB": 1, "moment_on_the_guest_μB": 0.23, "highest_filled_orbital": {"eV": 1.64, "percent_on_the_guest": 23}, "lowest_empty_orbital": {"eV": 3.63, "percent_on_the_guest": 20}}, "+2": {"nearest_atoms_Å": {"O": [1.78, 1.79, 1.8, 1.8]}, "largest_move_of_a_host_atom_Å": 0.91, "the_cell's_moment_μB": 0, "highest_filled_orbital": {"eV": 2.49, "percent_on_the_guest": 28}, "lowest_empty_orbital": {"eV": 4.14, "percent_on_the_guest": 8}}, "+1": {"nearest_atoms_Å": {"O": [1.84, 1.85, 1.87, 1.89]}, "largest_move_of_a_host_atom_Å": 0.79, "the_cell's_moment_μB": 1, "moment_on_the_guest_μB": 0.18, "highest_filled_orbital": {"eV": 2.96, "percent_on_the_guest": 24}, "lowest_empty_orbital": {"eV": 4.35, "percent_on_the_guest": 9}}, "0": {"nearest_atoms_Å": {"O": [1.87, 1.94, 1.97, 2.1]}, "largest_move_of_a_host_atom_Å": 0.67, "the_cell's_moment_μB": 0, "highest_filled_orbital": {"eV": 3.36, "percent_on_the_guest": 26}, "lowest_empty_orbital": {"eV": 4.87, "percent_on_the_guest": 1}}}}, "HSE06": {"moments_and_shares": "Hirshfeld's and Voronoi's, in our DFT code", "by_charge": {"+4": {"nearest_atoms_Å": {"O": [1.58, 1.75, 1.75, 1.75, 1.75]}, "largest_move_of_a_host_atom_Å": 0.71, "the_cell's_moment_μB": 0, "highest_filled_orbital": {"eV": -0.18, "percent_on_the_guest": 0}, "lowest_empty_orbital": {"eV": 5.44, "percent_on_the_guest": 22}}, "+2": {"nearest_atoms_Å": {"O": [1.78, 1.78, 1.79, 1.81]}, "largest_move_of_a_host_atom_Å": 0.91, "the_cell's_moment_μB": 0, "highest_filled_orbital": {"eV": 2.82, "percent_on_the_guest": 38}, "lowest_empty_orbital": {"eV": 5.28, "percent_on_the_guest": 10}}, "+1": {"nearest_atoms_Å": {"O": [1.85, 1.85, 1.88, 1.89]}, "largest_move_of_a_host_atom_Å": 0.81, "the_cell's_moment_μB": 1, "moment_on_the_guest_μB": 0.26, "highest_filled_orbital": {"eV": 3.43, "percent_on_the_guest": 29}, "lowest_empty_orbital": {"eV": 5.35, "percent_on_the_guest": 13}}, "0": {"nearest_atoms_Å": {"O": [1.88, 1.97, 2.0, 2.11]}, "largest_move_of_a_host_atom_Å": 0.68, "the_cell's_moment_μB": 0, "highest_filled_orbital": {"eV": 3.77, "percent_on_the_guest": 35}, "lowest_empty_orbital": {"eV": 6.04, "percent_on_the_guest": 5}}}}, "DD-RSH-CAM": {"moments_and_shares": "Hirshfeld's and Voronoi's, in our DFT code", "by_charge": {"+4": {"nearest_atoms_Å": {"O": [1.57, 1.74, 1.74, 1.74, 1.74]}, "largest_move_of_a_host_atom_Å": 0.69, "the_cell's_moment_μB": 0, "highest_filled_orbital": {"eV": -0.2, "percent_on_the_guest": 0}, "lowest_empty_orbital": {"eV": 6.79, "percent_on_the_guest": 15}}, "+2": {"nearest_atoms_Å": {"O": [1.77, 1.77, 1.78, 1.79]}, "largest_move_of_a_host_atom_Å": 0.91, "the_cell's_moment_μB": 0, "highest_filled_orbital": {"eV": 3.18, "percent_on_the_guest": 39}, "lowest_empty_orbital": {"eV": 6.34, "percent_on_the_guest": 8}}, "+1": {"nearest_atoms_Å": {"O": [1.84, 1.84, 1.87, 1.87]}, "largest_move_of_a_host_atom_Å": 0.81, "the_cell's_moment_μB": 1, "moment_on_the_guest_μB": 0.25, "highest_filled_orbital": {"eV": 3.77, "percent_on_the_guest": 30}, "lowest_empty_orbital": {"eV": 6.41, "percent_on_the_guest": 12}}, "0": {"nearest_atoms_Å": {"O": [1.85, 1.95, 1.99, 2.15]}, "largest_move_of_a_host_atom_Å": 0.68, "the_cell's_moment_μB": 0, "highest_filled_orbital": {"eV": 4.15, "percent_on_the_guest": 35}, "lowest_empty_orbital": {"eV": 7.1, "percent_on_the_guest": 0}}}}}, "structure": {"host": {"relaxed_in": "r²SCAN", "relaxed_by": "our DFT code", "cell": {"a": 5.369, "c": 13.111}, "sites": [["La", "6a", 0, 0, 0.25], ["Al", "6b", 0, 0, 0], ["O", "18e", 0.47, 0, 0.25]], "starting_structure": "a measured one from the Crystallography Open Database"}, "defect_in_r²SCAN": {"supercell_vectors_Å": [[-5.369, 3.1, 8.74], [-5.369, -3.1, -8.74], [0.0, -6.199, 8.74]], "the_16_nearest_atoms_from_the_guest_by_charge_Å": {"+4": [["O", -1.59, -0.01, -0.01], ["O", 0.28, -0.38, -1.69], ["O", 0.26, 0.38, 1.7], ["O", 0.25, 1.73, -0.2], ["O", 0.25, -1.73, 0.21], ["Al", -1.19, -1.71, -1.19], ["Al", -1.19, 1.71, 1.22], ["La", 2.43, 0.0, 0.02], ["La", -1.11, 1.65, -2.32], ["La", -1.11, -1.65, 2.34], ["O", 2.03, 1.59, -2.22], ["O", 2.02, -1.58, 2.23], ["O", -2.33, -1.0, -2.39], ["O", -2.33, 0.99, 2.4], ["O", -2.36, 2.58, 0.16], ["O", -2.36, -2.59, -0.14]], "+3": [["O", -1.46, -0.54, 0.71], ["O", -0.23, 1.53, 0.73], ["O", -0.1, -1.31, -1.12], ["O", 1.12, 0.74, -1.09], ["La", 1.82, -1.04, 1.39], ["La", -1.78, 1.06, -1.61], ["Al", -1.47, 0.86, 2.1], ["Al", -1.46, -2.32, -0.16], ["Al", 1.28, 2.43, -0.16], ["Al", 1.27, -0.72, -2.37], ["O", 0.02, -0.02, 2.95], ["O", -0.09, -2.91, 1.06], ["O", 2.52, 1.59, 1.07], ["O", 2.63, -1.54, -1.27], ["O", -0.16, 0.14, -3.34], ["O", -0.03, 3.12, -1.39]], "+2": [["O", -1.6, -0.47, 0.62], ["O", -0.36, 1.63, 0.64], ["O", 0.98, 0.85, -1.24], ["O", -0.26, -1.25, -1.27], ["La", 1.8, -1.03, 1.4], ["La", -1.84, 1.08, -1.63], ["Al", -1.57, 0.92, 2.01], ["Al", -1.56, -2.24, -0.23], ["Al", 1.16, 2.48, -0.24], ["Al", 1.15, -0.65, -2.43], ["O", -0.09, 0.04, 2.9], ["O", -0.17, -2.85, 0.98], ["O", 2.41, 1.63, 0.99], ["O", 2.5, -1.47, -1.31], ["O", -0.25, 0.2, -3.46], ["O", -0.13, 3.22, -1.46]], "+1": [["O", -0.27, -1.61, -0.85], ["O", 1.02, -0.88, 1.26], ["O", -0.12, 1.47, 1.15], ["O", -1.42, 0.73, -1.01], ["La", 1.77, 1.05, -1.46], ["La", -1.85, -1.02, 1.48], ["Al", 1.24, -2.41, 0.09], ["Al", 1.23, 0.75, 2.31], ["Al", -1.5, -0.83, -2.13], ["Al", -1.49, 2.31, 0.09], ["O", 2.49, -1.43, -1.01], ["O", 2.61, 1.37, 1.12], ["O", -0.02, -0.15, -3.17], ["O", -0.14, 3.14, -1.01], ["O", -2.79, 1.4, 1.19], ["O", -0.19, 0.09, 3.43]], "0": [["O", 1.23, -0.82, 1.15], ["O", 0.05, 1.65, 1.02], ["O", -0.12, -1.64, -1.09], ["O", -1.4, 0.9, -1.28], ["La", -1.86, -1.03, 1.42], ["La", 1.77, 1.08, -1.52], ["Al", 1.33, 0.82, 2.19], ["Al", 1.32, -2.35, -0.05], ["Al", -1.4, -0.75, -2.24], ["Al", -1.4, 2.36, -0.05], ["O", 2.59, -1.39, -1.14], ["O", -2.68, 1.43, 1.07], ["O", 2.74, 1.44, 1.04], ["O", -0.13, 0.15, 3.26], ["O", 0.05, -0.1, -3.33], ["O", -2.82, -1.41, -1.11]]}}}, "notes": {"on all the methods": ["Charges from +4 to 0 were calculated, in a supercell of 80 atoms whose images lie 10.7 Å apart. There, at one mean-value k-point, away from Γ, VASP relaxed 86 defect structures with PBEsol, and then, with r²SCAN, the best at each charge that the defect held. A relaxation stops, often at its first step in the second functional, once it is predicted to gain under 4 meV more in the first or 8 meV in the second (16 after its first step), and that gain is counted. One that runs out of steps may have up to 50 meV left. The size correction (after Kumagai and Oba) uses a static permittivity of 26 to 29 by axis. Of the structures in PBEsol, 60 began from random places, at charges of +4, +3, +2, +1 and 0. Where PBEsol left other forms near the best there, the lowest few were relaxed in r²SCAN too. Last, four in PBEsol began from the best structure of a nearby charge. That stage found no clearly lower state that is counted. Since the first supercell's size can decide between close structures, four more of them, at charges of +4, +3 and +2, were relaxed in r²SCAN in a larger one too. No clearly lower state came of that.", "Much of the conduction-band bottom lies on La, whose 4f levels r²SCAN misplaces, so the defect's levels are less sure than usual. No run was made at a negative charge, since the search stops where PBEsol shows no level of the defect's own for more electrons, so such a state isn't ruled out.", "Only its likeliest places and some random ones were calculated, so a lower one may have been missed.", "A guest that takes a host atom's site, and leaves that atom between the others, can count as this defect too, but the search often misses such forms. The values aren't compared with those of the two as separate defects, which may cost less.", "Only the nearest neighbours are listed, so longer bonds may be left out.", "Every value leaves out spin–orbit coupling, which in r²SCAN hardly changes the host's gap.", "The host was relaxed with its symmetry kept. On a coarser k-mesh that both codes took, VASP's gap with the supercell's PAW files differs from our DFT code's in HSE06 by +0.005 eV (+0.1%), and in DD-RSH-CAM by +0.012 eV (+0.2%).", "DD-RSH-CAM's share of exact exchange comes from the electronic permittivity in r²SCAN, and wasn't made self-consistent. Fitted to the screening in the random-phase approximation on r²SCAN's bands, its inverse range is 1.53 Å⁻¹.", "The search can still miss a lower structure. In 91 settled defects of a random sample, twelve further random starting structures at each charge that they held lowered the least energy at some Fermi level by over 0.1 eV in 11, in r²SCAN's first supercell. The median of those falls was 0.4 eV (17% of the gap), and the largest 1.9 eV. Counting unstable charges too, 27 of 424 states fell by over 0.1 eV. This record's values include no such further random structures.", "To scale any error here, 0.1 eV is 1.9% of this crystal's gap in HSE06. The tests and other runs of ours that the methods' notes cite mostly used earlier builds of the programs."], "on r²SCAN": ["Aligned by the mean electrostatic potential, HSE06's valence-band top lies 0.78 eV below r²SCAN's, and its conduction-band bottom 0.14 eV above r²SCAN's, whose gap is 4.39 eV with the supercell's settings. Unless it is said below, a deep level stays put while those edges move, so its depth changes by that edge's shift.", "With r²SCAN, VASP also relaxed the states that are stable or nearly so in a larger supercell, of 200 atoms whose images lie 14.2 Å apart, and corrected them likewise. That changed their energies by +0.06 eV at +4, −0.01 eV at +3, −0.09 eV at +2, −0.02 eV at +1 and −0.04 eV at 0. The results include those changes, while the structures and the relaxation that follows a capture are the first cell's. Any other charge takes the change of the nearest one that was repeated. Counting from the valence-band top, the first cell alone gave (+4/+3) at 3.18 eV; (+3/+2) at 3.43 eV; (+2/+1) at 4.06 eV; (+1/0) at 4.51 eV.", "At a charge of +2, it has 4 O at 1.79 Å, and one La atom has moved 0.9 Å away from it. At a charge of +1, with one unpaired electron and 68% of the atoms' spin on one La and one Si, it has 4 O at 1.84 to 1.89 Å, and one La atom has moved 0.8 Å away from it. At a charge of +3, with one unpaired electron and 70% of the atoms' spin on one La and one Si, it has 4 O at 1.72 Å, and one La atom has moved 0.8 Å away from it. At a charge of +4, it has 5 O at 1.59 to 1.76 Å, and one La atom has moved 0.7 Å away from it. At a charge of 0, it has 4 O at 1.87 to 2.10 Å.", "At a charge of +3 the defect can capture a hole from the valence-band top, which frees 3.11 eV. The atoms then move, by 13.3 amu^½ Å in mass-weighted distance, and give 1.92 eV to phonons, so the emission peaks at 1.18 eV. Of that relaxation, 0.63 eV is the correction for the cell's size, mostly for the ions' polarisation beyond it. The motion and its forces are only those within the cell. Any error in HSE06's gap passes into these energies. So this capture's relaxation probably includes a step from one well to another, which one pair of parabolas doesn't describe, and no phonon energy, Huang–Rhys factor, barrier or width is given. The hole is taken from its band's edge, though by this method it first traps itself in this crystal, by 0.36 eV, which would lower the zero-phonon line by as much. In our tests of an earlier version of this method in GaN, emission peaks were 0.15 to 0.9 eV too low, or 4 to 26% of its gap.", "With the Fermi level less than 1.40 eV above the valence-band top its energy is below zero, so it would form until it had pushed the Fermi level back.", "The size correction reaches 1.7 eV in the first supercell, so the energy at a charge of +4 is less sure. The charge +3 is stable by only 0.12 eV, which is within this method's error, so it may not be stable at all. HSE06 often makes so wide a gap too narrow, by a few tenths of an eV or, in the widest, by over 2 eV, so levels may lie further from one edge or both than is given, and one just inside the true gap may be missed. The edges' error also passes into the formation energies of charged states, and of those with a shallow or localised carrier.", "The chemical potentials rest on energies at 0 K in r²SCAN, by our DFT code, of the elements, the host and any competing phases, each relaxed within its symmetry and searched for lower magnetic states in small cells. Those phases were picked from lists of known and predicted crystals by earlier calculations and learned potentials' estimates, so one may have been missed. Unmeasured cells that seem to be only the host with a little of the guest weren't counted."], "on HSE06": ["Our DFT code then relaxed the perfect cell and five of the defect's structures in HSE06, on the same lattice. The perfect cell's atoms moved by up to 0.03 Å, which gained 0.03 eV, and the defect's structures were given the same moves beforehand. The valence-band top and the gap of 5.48 eV are HSE06's by our DFT code for the crystal's own cell, whose atoms were relaxed likewise, but on a k-mesh and with its symmetry kept. That widened the gap by 0.16 eV.", "At each structure's end our DFT code searched for a lower electronic state, with the net spin free. The atoms were held in that search, so it can miss a state that is lower only once they have moved. For the states that count it found none more than 0.03 eV lower.", "With r²SCAN, VASP also relaxed the states that are stable or nearly so in a larger supercell, of 200 atoms whose images lie 14.2 Å apart, and corrected them likewise. That changed their energies by +0.06 eV at +4, −0.01 eV at +3, −0.09 eV at +2, −0.02 eV at +1 and −0.04 eV at 0. HSE06 wasn't run in that cell, and its energies at those charges are given the same changes. Any other charge takes the change of the nearest one that was repeated.", "As the Fermi level rises through the gap, the defect's charge goes from +4 to +2, then +1, then 0. (+4/+2) lies 3.44 eV above the valence-band top and 2.04 eV below the conduction-band bottom. It takes more than one electron at once (negative U), and there the charge +3 lies 0.23 eV higher. (+2/+1) lies 4.33 eV above the valence-band top and 1.15 eV below the conduction-band bottom. (+1/0) lies 4.40 eV above the valence-band top and 1.08 eV below the conduction-band bottom. No negative state was found to be stable in the gap.", "Counting from the valence-band top, the study from r²SCAN's energies, in HSE06's gap of 5.32 eV on r²SCAN's structure, has (+4/+3) at 3.11 eV; (+3/+2) at 3.35 eV; (+2/+1) at 4.13 eV; (+1/0) at 4.49 eV.", "At a charge of +2, it has 4 O at 1.78 to 1.81 Å, and one La atom has moved 0.9 Å away from it. At a charge of +1, with one unpaired electron and 59% of the atoms' spin on one La and one Si, it has 4 O at 1.85 to 1.89 Å, and one La atom has moved 0.8 Å away from it. At a charge of +4, it has 5 O at 1.58 to 1.75 Å, and one La atom has moved 0.7 Å away from it. At a charge of 0, it has 4 O at 1.88 to 2.11 Å.", "The defect's own relaxation in HSE06 gained 0.06 eV at +4, 0.05 eV at +3, 0.04 eV at +2, 0.02 eV at +1 and 0.03 eV at 0.", "The following capture's numbers are only for information, and aren't settled, since one of its two states isn't counted as stable. At a charge of +2 the defect can capture a hole from the valence-band top, which frees 3.21 eV. The atoms then move, by 2.3 amu^½ Å in mass-weighted distance, and give 1.07 eV to phonons, so the emission peaks at 2.14 eV. Of that relaxation, 0.34 eV is the correction for the cell's size, mostly for the ions' polarisation beyond it. The motion and its forces are only those within the cell. By the forces that set off that motion, the phonons' mean energy is 74 meV, and so the Huang–Rhys factor is 14. That makes the band 0.66 eV wide at half its height in the cold, and 0.70 eV at 300 K. The two states' parabolas cross 1.1 eV up, which is the classical barrier to capture without light. Any error in HSE06's gap passes into these energies. This capture is at the level (+3/+2), 3.21 eV above the valence-band top and 2.27 eV below the conduction-band bottom. That isn't among the levels above, since the state at a charge of +3 misses being stable by 0.23 eV where it comes nearest. In that state, with one unpaired electron and 65% of the atoms' spin on one Si and one La, it has 4 O at 1.72 Å, and one La atom has moved 0.8 Å away from it.", "The charge +1 is stable by only 0.04 eV, which is within this method's error, so it may not be stable at all. HSE06 often makes so wide a gap too narrow, by a few tenths of an eV or, in the widest, by over 2 eV, so levels may lie further from one edge or both than is given, and one just inside the true gap may be missed."], "on DD-RSH-CAM": ["Our DFT code then relaxed the perfect cell and five of the defect's structures in DD-RSH-CAM, on the same lattice. The perfect cell's atoms moved by up to 0.02 Å, which gained 0.02 eV, and the defect's structures were given the same moves beforehand. The valence-band top and the gap of 6.42 eV are DD-RSH-CAM's by our DFT code for the crystal's own cell, whose atoms were relaxed likewise, but on a k-mesh and with its symmetry kept. That widened the gap by 0.10 eV. DD-RSH-CAM's share of exact exchange falls from 100% at short range to 23% at long range, which is the inverse of the crystal's electronic permittivity, and is half way between at 0.3 Å.", "At each structure's end our DFT code searched for a lower electronic state, with the net spin free. The atoms were held in that search, so it can miss a state that is lower only once they have moved. For the states that count it found none more than 0.03 eV lower.", "With r²SCAN, VASP also relaxed the states that are stable or nearly so in a larger supercell, of 200 atoms whose images lie 14.2 Å apart, and corrected them likewise. That changed their energies by +0.06 eV at +4, −0.01 eV at +3, −0.09 eV at +2, −0.02 eV at +1 and −0.04 eV at 0. DD-RSH-CAM wasn't run in that cell, and its energies at those charges are given the same changes. Any other charge takes the change of the nearest one that was repeated.", "As the Fermi level rises through the gap, the defect's charge goes from +4 to +2, then +1, then 0. (+4/+2) lies 4.25 eV above the valence-band top and 2.17 eV below the conduction-band bottom. It takes more than one electron at once (negative U), and there the charge +3 lies 0.31 eV higher. (+2/+1) lies 5.10 eV above the valence-band top and 1.32 eV below the conduction-band bottom. (+1/0) lies 5.17 eV above the valence-band top and 1.25 eV below the conduction-band bottom. No negative state was found to be stable in the gap.", "Counting from the valence-band top, the study from r²SCAN's energies, in HSE06's gap of 5.3 eV, has (+4/+3) at 3.11 eV; (+3/+2) at 3.35 eV; (+2/+1) at 4.13 eV; (+1/0) at 4.49 eV. That puts (+4/+3) 2.21 eV, (+3/+2) 1.97 eV, (+2/+1) 1.19 eV and (+1/0) 0.83 eV below HSE06's conduction-band bottom.", "At a charge of +2, it has 4 O at 1.78 Å, and one La atom has moved 0.9 Å away from it. At a charge of +1, with one unpaired electron and 59% of the atoms' spin on one La and one Si, it has 4 O at 1.84 to 1.87 Å, and one La atom has moved 0.8 Å away from it. At a charge of +4, it has 5 O at 1.57 to 1.74 Å. At a charge of 0, it has 4 O at 1.85 to 2.15 Å.", "The defect's own relaxation in DD-RSH-CAM gained 0.09 eV at +4, 0.05 eV at +3, 0.04 eV at +2, 0.02 eV at +1 and 0.03 eV at 0.", "The following capture's numbers are only for information, and aren't settled, since one of its two states isn't counted as stable. At a charge of +2 the defect can capture a hole from the valence-band top, which frees 3.94 eV. The atoms then move, by 2.2 amu^½ Å in mass-weighted distance, and give 1.08 eV to phonons, so the emission peaks at 2.87 eV. Of that relaxation, 0.32 eV is the correction for the cell's size, mostly for the ions' polarisation beyond it. The motion and its forces are only those within the cell. By the forces that set off that motion, the phonons' mean energy is 77 meV, and so the Huang–Rhys factor is 14. That makes the band 0.68 eV wide at half its height in the cold, and 0.71 eV at 300 K. The two states' parabolas cross 1.9 eV up, which is the classical barrier to capture without light. Any error in DD-RSH-CAM's gap passes into these energies. This capture is at the level (+3/+2), 3.94 eV above the valence-band top and 2.48 eV below the conduction-band bottom. That isn't among the levels above, since the state at a charge of +3 misses being stable by 0.31 eV where it comes nearest. In that state, with one unpaired electron and 66% of the atoms' spin on one Si and one La, it has 4 O at 1.71 Å, and one La atom has moved 0.8 Å away from it.", "The charge +1 is stable by only 0.04 eV, which is within this method's error, so it may not be stable at all. In our tests on oxides of Zn, Cd or main-group metals, DD-RSH-CAM's gap was usually wider than the measured one, in nine of them by 0.7 eV on average. So this gap may be too wide, and levels may lie nearer one edge or both than is given."]}, "run_times": ["HSE06 single point, with a search for lower states, in our DFT code, 2 runs (80 to 81 atoms): 240 to 263 s each on 8 vCPUs (AMD EPYC).", "HSE06 relaxation, with a search for lower states, in our DFT code, 6 runs (80 to 81 atoms): 300 to 3,149 s each on 8 vCPUs (AMD EPYC, Intel Xeon).", "HSE06 band edges of the host in our DFT code (10 atoms): 9 s on 16 vCPUs (AMD EPYC).", "HSE06 relaxation of the host's own cell in our DFT code (10 atoms): 35 s on 8 vCPUs (Intel Xeon).", "HSE06 band edges of the host in our DFT code (10 atoms): 36 s on 8 vCPUs (Intel Xeon).", "DD-RSH-CAM single point, with a search for lower states, in our DFT code, 2 runs (80 to 81 atoms): 349 to 962 s each on 8 vCPUs (AMD EPYC, Intel Xeon).", "DD-RSH-CAM relaxation, with a search for lower states, in our DFT code, 6 runs (80 to 81 atoms): 354 to 1,728 s each on 8 vCPUs (AMD EPYC, Intel Xeon).", "DD-RSH-CAM band edges of the host in our DFT code (10 atoms): 19 s on 16 vCPUs (AMD EPYC).", "DD-RSH-CAM relaxation of the host's own cell in our DFT code (10 atoms): 54 s on 8 vCPUs (Intel Xeon).", "DD-RSH-CAM band edges of the host in our DFT code (10 atoms): 38 s on 8 vCPUs (AMD EPYC).", "HSE06 single point of a reference in our DFT code (2 atoms): 11 s on 8 vCPUs (AMD EPYC).", "r²SCAN single point, with a search for lower states, in our DFT code, 6 runs (80 to 81 atoms): 42 to 159 s each on 8 vCPUs (AMD EPYC, Intel Xeon).", "r²SCAN single point of a reference in our DFT code (2 atoms): 3 s on 8 vCPUs (AMD EPYC).", "G₀W₀ of the host in our DFT code (10 atoms): 23 s on 16 vCPUs (Intel Xeon).", "G₀W₀ of a doped supercell in our DFT code, 3 runs (81 atoms): 64 to 216 s each on 16 vCPUs (AMD EPYC, Intel Xeon)."]}